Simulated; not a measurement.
{"formula": "KLuP2O7", "space_group": "P2_1/c", "property": "refractive index and optical absorption", "method": {"name": "r²SCAN by independent particles, moved to HSE06's gap, without excitons, local fields, phonons or spin–orbit coupling", "program": "dft", "known_error": "In our tests on 54 crystals with direct gaps over 1.2 eV, it missed the refractive index measured below the gap by 3% on average, while Abbe numbers were about a quarter too high, and absorption near the edge was often only half the measured."}, "notes": ["r²SCAN puts lutetium's filled 4f level too high, so it may form the valence top here or mix into it, where a real crystal's doesn't.", "The onsets share the error of HSE06's gap. In our tests on 19 crystals other than halides to which it gave over 6 eV, HSE06 missed the measured gap, mostly an edge of absorption, by 0.65 eV on average, and was usually too narrow.", "The remaining notes are on the crystal's structure and ground state.", "The gap in r²SCAN is typically 20 to 30% too narrow, by our tests."], "values": {"refractive_index_at_long_wavelengths": 1.57, "electronic_permittivity": 2.47, "refractive_index_at_589_nm": 1.58, "refractive_index_at_589_nm_by_polarisation": {"at 10° from a": 1.57, "along b": 1.59, "nearly perpendicular to the ab plane": 1.59}, "birefringence_at_long_wavelengths": 0.015, "birefringence_at_589_nm": 0.017, "abbe_number": 75, "onset_of_direct_absorption_at_1_per_μm_eV": 7.75, "onset_above_band_gap_eV": 0.82, "onset_of_direct_absorption_at_10_per_μm_eV": 8.72, "direct_absorption_at_589_nm_per_μm": 0, "efficiency_of_an_ideal_solar_cell_0.5_μm_thick_by_direct_absorption_percent": 0.0}, "structure": {"cell": {"a": 7.559, "b": 10.808, "c": 8.566, "beta": 107.11}, "sites": [["K", "4e", 0.1727, 0.179, 0.0682], ["Lu", "4e", 0.2329, 0.5961, 0.2538], ["P", "4e", 0.1298, 0.6022, 0.815], ["P", "4e", 0.4441, 0.6428, 0.6934], ["O", "4e", 0.0116, -0.0004, 0.2122], ["O", "4e", 0.0708, 0.7294, 0.7404], ["O", "4e", 0.1337, 0.5965, 0.9913], ["O", "4e", 0.3384, 0.5764, 0.8104], ["O", "4e", 0.3306, 0.6141, 0.52], ["O", "4e", 0.3653, 0.0841, 0.7601], ["O", "4e", 0.4584, 0.7205, 0.2371]], "relaxed_in": "r²SCAN", "starting_structure": "a calculated one from the Materials Project"}, "ground_state": {"method": "r²SCAN", "program": "dft", "energy_above_hull_meV_per_atom": 0, "magnetic_order": "none"}, "notes_on_the_results": {"notes": ["Every transition is moved up by 1.12 eV, which makes the least direct gap 7.02 eV, as in HSE06. The band gap in HSE06 is 6.93 eV, and without phonons nothing is absorbed between the two.", "The transition across r²SCAN's least direct gap, at Γ, is forbidden or nearly so: its Kane energy 2|p|²/m is under 0.01 eV. The first transition at that point whose mean Kane energy is 1 eV or more lies 1.88 eV higher.", "Direct absorption that is under 1 per μm, but can still matter in a thick piece, begins at the least direct gap of 7.02 eV.", "Some polarisation reaches 1 per μm at 7.67 eV, and at 7.86 eV all of them do, a spread of 0.19 eV. The first polarisation lies along b and the last at 51° from c, 90° apart.", "Up to 14 eV, the mean ε₂, smoothed by 0.1 eV, has peaks of 2.7 at 9.3 eV and 2.8 at 11.4 eV."]}, "run_times": {"this_property": ["HSE06 single point with band energies (44 atoms, 8 k-points, bands at 4 k-points): 33 s on 32 vCPUs (AMD EPYC).", "r²SCAN single point with independent-particle optics (44 atoms, 36 k-points, 341 bands, k·p interpolation between the k-points): 78 s on 16 vCPUs (AMD EPYC).", "r²SCAN single point with independent-particle optics (44 atoms, 36 k-points, 1 k-point for the optics, 114 empty bands): 41 s on 16 vCPUs (AMD EPYC).", "Together these used 49 vCPU-minutes."]}}